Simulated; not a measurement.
{"formula": "Tl2CaCuCl6", "space_group": "P4/mmm", "property": "band gap", "method": {"name": "HSE06, without phonons or spin–orbit coupling", "program": "dft", "known_error": "In our tests on 44 magnetic insulators of 3d metals, HSE06 missed the measured gap, mostly an edge of absorption, by 0.7 eV on average, and was usually too wide."}, "notes": ["Whether the gap is direct is judged in the zone of the magnetic cell, which is twice as large as the crystal's primitive cell and folds its bands.", "Spin–orbit coupling, which is left out, may narrow or close this gap.", "In our tests on 202 insulators with thallium, it took 0.15 eV off the gap in the median, and up to 1.0.", "HSE06 with spin–orbit coupling isn't set up here for magnets.", "The remaining notes are on the crystal's structure and ground state.", "r²SCAN binds monovalent Cu in halides too weakly against divalent Cu and the metal, by 0.3 to 0.5 eV for each Cu atom in our tests against measurement. So it makes the real CuCl, CuBr and CuI unstable, and halides with less Cu too stable.", "Without a U, r²SCAN+rVV10 can turn an insulating oxide or halide with moments into a metal.", "r²SCAN+rVV10 can give a metal moments that are too large, or that the real one lacks, and can choose the wrong order."], "caution": "The crystal's structure or ground state is in some doubt; see the notes after the results.", "structure": {"cell": {"a": 5.152, "c": 9.843}, "sites": [["Tl", "2g", 0, 0, 0.2757], ["Ca", "1c", 0.5, 0.5, 0], ["Cu", "1d", 0.5, 0.5, 0.5], ["Cl", "2e", 0, 0.5, 0.5], ["Cl", "2f", 0, 0.5, 0], ["Cl", "2h", 0.5, 0.5, 0.274]], "relaxed_in": "r²SCAN+rVV10", "starting_structure": "a calculated one from the Alexandria database"}, "values": {"band_gap_eV": 0.92, "gap_type": "indirect", "least_direct_gap_eV": 1.48, "band_gap_with_spin_orbit_eV": null, "sizes_of_the_largest_moments_within_atomic_spheres_μB": {"Cu": 0.7}}, "ground_state": {"method": "r²SCAN+rVV10", "program": "dft", "energy_above_hull_meV_per_atom": 56, "band_gap_eV": 0.0, "band_gap_with_spin_orbit_eV": 0.0, "magnetic_order": "antiferromagnetic", "kind_of_order_is_decided_in_this_method": false}, "notes_on_the_results": {"notes": ["The structure was relaxed as a metal's, since r²SCAN+rVV10 leaves it no gap.", "The remaining notes are on the crystal's structure and ground state.", "The magnetic order is undecided, since the lowest states are too close to rank with confidence.", "The Cu ions lie on a symmetry axis and, by a rough count from the net moment, may have their d level partly filled, and no run started from a Jahn–Teller distortion that alternates from ion to ion. So r²SCAN+rVV10 could have missed a gap that needs such a distortion, or an order of the orbitals or charges."]}, "run_times": {"this_property": ["HSE06 single point with band energies, 3 runs (20 atoms, 36 k-points, spin-polarised): from 30 s (bands at 2 k-points) to 47 s (bands at 3 k-points) on 32 vCPUs, summing to 1.8 min.", "PBEsol+U single point, 2 runs (20 atoms, 9 k-points, spin-polarised): 4 to 5 s each on 4 vCPUs (AMD EPYC).", "PBEsol+U search for the lowest filling of the orbitals (20 atoms, 9 k-points, spin-polarised, light settings): 9 s on 4 vCPUs (AMD EPYC).", "Together these used 59 vCPU-minutes."]}}